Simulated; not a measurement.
{"formula": "Na4PbS4", "space_group": "P-42_1c", "property": "effective masses", "method": {"name": "r²SCAN without spin–orbit coupling or phonons, as the bare bands' conductivity masses, averaged over each edge's carriers at 300 K", "program": "The DFT code and BoltzTraP2 26.3.1", "known_error": "In our tests against HSE06 with spin–orbit coupling, r²SCAN's mean masses were 8% off for the electrons of 12 semiconductors and 13% off for the holes of nine, which were mostly too light."}, "notes": ["A carrier's mass is the harmonic mean over directions.", "The distance to the next band is the least at one k-point, among the states within 0.1 eV of the edge.", "Spin–orbit coupling splits a degenerate valence top, and can make the holes' density-of-states mass lighter."], "caution": "The crystal's structure or ground state is in some doubt; see the notes after the results.", "values": {"electron_mass_mₑ": 0.65, "electron_masses_by_direction_mₑ": {"in the ab plane": 0.62, "along c": 0.73}, "electron_density_of_states_mass_mₑ": 0.6, "effective_density_of_conduction_states_at_300_K_per_cm3": 1.2e+19, "conduction_bottom_at": "Γ", "distance_to_the_next_conduction_band_eV": 0.02, "hole_mass_mₑ": 1.6, "hole_masses_by_direction_mₑ": {"in the ab plane": 1.4, "along c": 2.3}, "hole_density_of_states_mass_mₑ": 2.8, "effective_density_of_valence_states_at_300_K_per_cm3": 1.2e+20, "valence_top_at": "Γ", "distance_to_the_next_valence_band_eV": 0.0}, "structure": {"cell": {"a": 7.882, "c": 7.016}, "sites": [["Na", "8e", 0.0927, 0.3045, 0.4703], ["Pb", "2a", 0, 0, 0], ["S", "8e", 0.0992, 0.7523, 0.8059]], "relaxed_in": "r²SCAN", "starting_structure": "a calculated one from the Open Quantum Materials Database"}, "ground_state": {"method": "r²SCAN", "program": "dft", "energy_above_hull_meV_per_atom": 9, "magnetic_order": "none"}, "notes_on_the_results": {"notes": ["Two bands meet at the valence top, to within 5 meV.", "The remaining notes are on the crystal's structure and ground state.", "Spin–orbit coupling narrows the gap in r²SCAN little, if at all. In our tests on such compounds of Pb, Bi or Po, that gap was typically 20 to 30% narrower than HSE06's, which may itself be too wide."]}, "run_times": {"this_property": ["r²SCAN single point with band energies (18 atoms, 24 k-points, bands at 24 k-points): 29 s on 4 vCPUs (Intel Xeon).", "r²SCAN single point with band energies, 4 runs (18 atoms, 24 k-points): from 24 s (bands at 104 k-points) to 66 s (bands at 320 k-points) on 16 vCPUs (Intel Xeon), summing to 2.5 min.", "BoltzTraP2, band interpolation and Boltzmann transport (18 atoms, 9 bands, 217 irreducible k-points): 3 s on 4 vCPUs (AMD EPYC).", "Together these used 41 vCPU-minutes."]}}